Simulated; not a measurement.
{"formula": "KV3O6(SeO3)2", "space_group": "P6_3", "property": "electric field gradients and quadrupole couplings", "method": {"name": "r²SCAN", "program": "dft", "known_error": "In our tests on 74 crystals, 83 quadrupole couplings of various elements lay typically 10% from the measured ones, and within 25% four times in five, though small ones can be far off."}, "notes": ["The gradients are for atoms at rest. Vzz is the tensor's principal value of largest size. A coupling is the size of eQVzz/h, for the isotope's tabulated quadrupole moment Q (Stone, IAEA, INDC(NDS)-0833, 2021). A site's number counts its element's sites in the structure's order.", "The remaining notes are on the crystal's structure and ground state.", "In a chromate or an alkali metal's vanadate, the gap in r²SCAN can be too wide, as four were by 15 to 23% in our tests."], "caution": "The crystal's structure or ground state is in some doubt; see the notes after the results.", "values": {"sites": {"K": {"Vzz_1e21_V_per_m2": 0.81, "asymmetry": 0.0, "isotope": "39K", "quadrupole_coupling_size_MHz": 1.19, "highest_NQR_line_MHz": 0.594}, "V": {"Vzz_1e21_V_per_m2": -5.85, "asymmetry": 0.67, "Vzz_axis": "at 39° to its shortest bond (to O)", "isotope": "51V", "quadrupole_coupling_size_MHz": 7.35, "highest_NQR_line_MHz": 1.5}, "Se1": {"Vzz_1e21_V_per_m2": -38.6, "asymmetry": 0.0}, "Se2": {"Vzz_1e21_V_per_m2": -38.0, "asymmetry": 0.0}, "O1": {"Vzz_1e21_V_per_m2": -3.98, "asymmetry": 0.58, "isotope": "17O", "quadrupole_coupling_size_MHz": 2.47, "highest_NQR_line_MHz": 0.7}, "O2": {"Vzz_1e21_V_per_m2": 13.8, "asymmetry": 0.27, "isotope": "17O", "quadrupole_coupling_size_MHz": 8.54, "highest_NQR_line_MHz": 2.53}, "O3": {"Vzz_1e21_V_per_m2": -4.23, "asymmetry": 0.69, "isotope": "17O", "quadrupole_coupling_size_MHz": 2.62, "highest_NQR_line_MHz": 0.728}, "O4": {"Vzz_1e21_V_per_m2": 13.9, "asymmetry": 0.22, "isotope": "17O", "quadrupole_coupling_size_MHz": 8.59, "highest_NQR_line_MHz": 2.55}}}, "structure": {"cell": {"a": 7.089, "c": 11.577}, "sites": [["K", "2b", "1/3", "2/3", -0.0445], ["V", "6c", 0.1225, 0.3336, 0.318], ["Se", "2a", 0, 0, 0.0982], ["Se", "2b", "1/3", "2/3", 0.5422], ["O", "6c", 0.0798, 0.5383, 0.2932], ["O", "6c", 0.1184, 0.8666, 0.1622], ["O", "6c", 0.1228, 0.8704, 0.8505], ["O", "6c", 0.198, 0.7825, 0.4795]], "relaxed_in": "r²SCAN", "starting_structure": "a measured one from the Crystallography Open Database"}, "ground_state": {"method": "r²SCAN", "program": "dft", "energy_above_hull_meV_per_atom": 0, "magnetic_order": "none"}, "notes_on_the_results": {"notes": ["By Löwdin's projections, V's d orbitals hold 3.22 electrons, and dxy + dx²−y² − (dxz + dyz)/2 − dz² is −0.18, with z along the axis of Vzz. These counts move charge from anions to cations, so they compare only between sites with like neighbours, and to about 0.03 electron. A positive imbalance makes Vzz more positive, but uneven p orbitals, which aren't counted, often outweigh it.", "The remaining notes are on the crystal's structure and ground state.", "The crystal's relaxation moved far from the starting structure."]}, "run_times": {"this_property": ["r²SCAN single point with electric field gradients (36 atoms, 108 k-points): 23 s on 16 vCPUs (AMD EPYC).", "r²SCAN single point (36 atoms, 108 k-points): 27 s on 16 vCPUs (AMD EPYC).", "Together these used 13 vCPU-minutes."]}}